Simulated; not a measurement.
{"material": "amorphous Si₈₆Zn₁₄ oxide", "nominal_atomic_percent": {"O": 65.03, "Si": 30.07, "Zn": 4.9}, "how_its_cells_were_made": "The learned potential PET-MAD-S 1.6 cooled 6 melts of about 100 atoms (starting temperature 4200 to 4500 K) at 93 to 99 K/ps, with its pressure corrected to DFT's, to 45% of their starting temperature, and then to 300 K in a few ps. VASP, in r²SCAN+rVV10 without spin, then relaxed each glass's atoms and volume at 0 K. Springs kept the hot anions from pairing. So fast a quench leaves more disorder than a real glass has, and the composition may really crystallise or unmix.", "cells": 6, "density": {"method": "The volume that VASP's r²SCAN+rVV10 gave after the learned potential's quench.", "known_error": "It was 4% from the measured density (root mean square) in 45 oxide glasses and dense films.", "g_per_cm3": 2.51}, "thermal_conductivity": {"method": "Calculated by the harmonic theory of Allen and Feldman, in r²SCAN+rVV10 without spin, by our plane-wave PAW DFT code. That relaxed each cell's atoms again at its volume, to 0.003 eV/Å, and found its force constants by perturbation theory, at 500 eV and Γ. They were interpolated to 4×4×4 wavevectors, with the long-ranged forces of the Born charges. A mode's diffusivity sums its couplings to the others by the heat flux, and we gave that sum's delta function a Gaussian's standard deviation of 1.4 to 1.5 meV, which is four spacings of the lower half of the modes. The modes have Bose–Einstein statistics, and the structure is frozen at every temperature. Anharmonicity, the long free paths of sound waves, any electrons' heat and a film's interfaces are left out.", "known_error": "It usually reads low, and it failed its check on films. For about 55 bulk oxide glasses at room temperature, it gave a median 0.8 of the measured value, and 0.65 to 1.1 for eight in ten. About a quarter of those were measured as diffusivities, which we multiplied by our own heat capacities. For 19 oxide and nitride films the median was 0.8 too, but that range was 0.5 to 1.6, and it predicted the changes between one laboratory's films no better than assuming none. In–Zn and In–Ga–Zn oxides read 0.45 to 0.75, and no oxide of Hf or Zr could be checked. Other temperatures are nearly unchecked, and the cold values can be much lower still, as Si₃N₄'s was at 100 K.", "numerical_tests": "In tests on three to fourteen oxide cells each, other k-points, a higher cutoff or HSE06 moved the value at 300 K by under 2%. Twice the atoms moved Al₂O₃'s by 2%, and SiO₂'s by −1 ± 8%. VASP's force constants, with our own sum, agreed within 3% in two cells.", "cautions": ["Some of these results are doubtful; see the notes after them."], "at_300_k_w_per_m_k": 0.879, "its_standard_error_over_the_cells": 0.02, "by_cell_at_300_k_w_per_m_k": {"1": 0.819, "2": 0.858, "3": 0.903, "4": 0.841, "5": 0.983, "6": 0.868}, "thermal_diffusivity_at_300_k_mm2_per_s": 0.509, "by_temperature_w_per_m_k": {"100 K": 0.456, "150 K": 0.621, "200 K": 0.734, "250 K": 0.817, "300 K": 0.879, "400 K": 0.964, "500 K": 1.02, "600 K": 1.05}, "notes_on_the_results": {"cautions": ["In cell 4, some interpolated modes away from Γ are imaginary, and are left out."]}}, "minimum_thermal_conductivity": {"method": "Cahill and Pohl's formula, for comparison, with the speeds of sound from Voigt's averages of VASP's r²SCAN+rVV10 elastic constants. For those a learned potential proposed how the ions follow a strain.", "known_error": "For about 75 oxides and nitrides, the value at 300 K was a median 1.0 times the measured one, and 0.7 to 1.6 for eight in ten. Such cells' Young's moduli average about a fifth under the measured ones, so the speeds are probably a tenth low.", "longitudinal_and_transverse_speeds_km_per_s": [5.45, 3.3], "at_300_k_w_per_m_k": 0.99, "at_high_temperature_w_per_m_k": 1.1}, "thermodynamics": {"method": "Our harmonic sums over the same r²SCAN+rVV10 modes of our DFT code, at constant volume.", "known_error": "They weren't checked against measurements. They leave out anharmonicity, expansion, the glass transition and the configurational entropy.", "heat_capacity_j_per_g_k": {"100 K": 0.263, "150 K": 0.4, "200 K": 0.513, "250 K": 0.609, "300 K": 0.689, "400 K": 0.811, "500 K": 0.894, "600 K": 0.951}, "vibrational_entropy_at_300_k_j_per_k_and_mole_of_atoms": 15.4, "zero_point_energy_mev_per_atom": 100.0}, "vibrations": {"method": "Our sums over the same harmonic r²SCAN+rVV10 modes and Allen–Feldman diffusivities of our DFT code, with the cells pooled. A participation ratio is 1 where all atoms share a mode's energy equally.", "known_error": "They weren't checked against measurements. In four cells of various glasses, VASP's wavenumbers agreed within about 5 cm⁻¹ (root mean square). So small a cell describes the lowest band poorly, and overstates a localised mode's participation ratio.", "columns": ["per cent of the modes", "their mean diffusivity in mm²/s", "per cent of the conductivity at 300 K", "their mean participation ratio at Γ", "per cent of the infrared intensity at Γ, by the Born charges of every cell"], "by_wavenumber_per_cm": {"0 to 100": [8.0, 0.82, 20.8, 0.3, 0.2], "100 to 200": [12.2, 0.74, 27.9, 0.44, 0.6], "200 to 300": [11.5, 0.574, 18.9, 0.47, 1.0], "300 to 400": [12.8, 0.434, 14.3, 0.48, 3.5], "400 to 500": [11.7, 0.311, 8.2, 0.44, 11.2], "500 to 600": [5.6, 0.272, 2.9, 0.36, 3.1], "600 to 700": [4.9, 0.338, 2.5, 0.35, 2.7], "700 to 800": [6.4, 0.282, 2.2, 0.28, 3.8], "800 to 900": [5.9, 0.142, 0.8, 0.19, 5.9], "900 to 1000": [3.6, 0.061, 0.1, 0.1, 13.4], "1000 to 1100": [8.4, 0.162, 0.7, 0.19, 38.9], "1100 to 1200": [6.8, 0.249, 0.7, 0.2, 13.0], "1200 to 1300": [2.3, 0.219, 0.2, 0.1, 2.7]}}, "dielectric_response": {"method": "Perturbation theory in r²SCAN+rVV10 by our DFT code, on a shifted 2×2×2 mesh, with the ions' part from the harmonic modes at Γ. One soft mode can dominate that part in a cell, so these are medians over every cell.", "known_error": "These weren't themselves checked against measurements. In 356 oxide cells both constants were a median 2% above those of a method in VASP, whose static constant erred by about 25% against measured oxides. That one was 1.6 to 1.8 times too high for five of nine films with much La or Zr, and only 0.4 to 0.6 of the four highest measured constants, those of Nb₂O₅, SrTa₂O₆, LaLuO₃ and a bismuth borate.", "electronic_dielectric_constant": 2.28, "static_dielectric_constant": 4.5, "mean_born_charges_e": {"O": -1.63, "Si": 3.22, "Zn": 1.86}}, "run_times": ["r²SCAN+rVV10 relaxation, perturbation theory with a field and Allen–Feldman sums in our DFT code, 6 runs (100 atoms): 404 to 466 s each on 16 vCPUs (AMD EPYC)."]}